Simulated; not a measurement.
{"molecule": "InMe2(NHMe)", "what": "The cross section and rate for the ionisation of dimethyl(methylamido)indium by electrons, with its polarisability, in the gas", "formula": "C3H10InN", "ligands": {"Me": "methyl", "NHMe": "methylamido"}, "about": "Each species is calculated as one molecule in vacuum, in its lowest form found. Molecules are chosen to fill series, and some have never been made.", "series": ["The ions of MMe2(NHMe), in the gas", "The ions of InMe2X, in the gas", "The ions of InMeₙ(NHMe), in the gas", "The ions of InMe₃₋ₙ(NHMe)ₙ, in the gas"], "method": {"structure": "The lowest form found of the neutral, a singlet, from starts that the learned potential OrbMol-v2 proposed. It was relaxed in ωB97X-D3(BJ), in PySCF.", "cross_section": "The binary-encounter-Bethe (BEB) model of Kim and Rudd (Phys. Rev. A 50, 3954), a formula with no fitted constant, on the binding and kinetic energies of Hartree–Fock orbitals from PySCF 2.15.1. Those are in def2-TZVP. The level with the largest share (100%) of the orbital that ωB97X-D3(BJ)'s ion lacks is moved to ωB97M-V's vertical ionisation energy, as is any that lies above that, and the others keep Hartree–Fock's energies, which are often too deep. The rates depend strongly on those levels, so they're rougher than the peak. It's the total over all the ions that a collision gives, but leaves out excitation followed by autoionisation. Orbitals of like energies are listed together. Atoms beyond Ne have that basis uncontracted, and SBKJC core potentials, after Huo and Kim (Chem. Phys. Lett. 319, 576). Ionisation from those cores is left out.", "on_G₀W₀'s_levels": "The same sum, on ωB97X-D3(BJ)'s orbitals in that basis, with their binding energies from PySCF's G₀W₀ (density-fitted, by analytic continuation), and with no level moved. Each estimates a band of the photoelectron spectrum, without spin–orbit coupling, though beyond about 20 eV a real band often breaks up into satellites. Levels that DFT puts deeper than 40 eV only keep DFT's energies, and are marked so. A level's make-up is Löwdin's, in the free atoms' orbitals.", "dipole_and_polarisability": "ωB97M-V without its VV10 term, in PySCF, with all electrons in x2c-TZVPPall and diffuse functions. The polarisability is the electronic part alone, from the dipole in small static fields."}, "checks_against_measurements": ["On 13 measured peak cross sections of main-group molecules (etchants, CO2 and halides of Si, Ga, Ge and Sn), BEB on Hartree–Fock's levels is off by a mean of 1.54 Å² (20.6%), and it misses the limits that were set beforehand (20% in values, 50% in their differences, and 85% of those with the right sign). Its mean signed error is -9.8%, and its largest is 3.71 Å². Its differences between related molecules are 38% off, and 10 of the 11 that are clearly not zero have the right sign. On those 13, BEB on G₀W₀'s levels is off by 22.7%, and misses the limits too. On 7 more (alcohols, oxides of nitrogen and C2H2), which are too few to judge, the two are off by 12.5% and 20.6%, or 16.1% and 19.5% with a rough value for SiMe4.", "The rates, and the cross sections away from the peak, aren't checked.", "On 240 measured photoelectron bands up to 20 eV, of 50 small closed-shell molecules with no metal (matched in order), G₀W₀ is off by a mean of 0.24 eV (1.6%) and at most 1.0 eV, which passes the limit of 3% that was set beforehand. On 58 measured first bands of closed shells, many with heavy atoms, G₀W₀ is off by a mean of 0.15 eV (1.3%) and at most 0.5 eV, which passes the limit of 3% that was set beforehand. Radicals' aren't checked.", "On 16 measured polarisabilities (of hydrides, halides, three metallocenes and OsO4), ωB97M-V is off by a mean of 0.31 Å³ (3.6%), which passes the limit of 6% that was set beforehand, as do its trends. It had no case like this one, so this counts as unchecked."], "vertical_ionisation_energy_eV": {"ωB97M-V": 7.98, "PBE0-D3(BJ)": 7.83, "r²SCAN-D4": 7.79, "B2GP-PLYP-D3(BJ)": 7.97, "CCSD(T)": 8.07}, "Hartree–Fock_orbitals_[binding_eV,kinetic_eV,electrons]": [[9.1, 39.8, 2, "moved to the ionisation energy"], [10.0, 31.4, 2], [10.9, 38.8, 2], [13.4, 28.5, 2], [14.6, 26.3, 8], [15.0, 33.2, 2], [15.2, 26.5, 2], [16.7, 31.5, 2], [23.2, 42.4, 2], [24.5, 42.1, 4], [27.3, 115.5, 10], [30.6, 51.3, 2], [96.5, 89.6, 6], [143.8, 59.7, 2], [305.1, 436.0, 6], [421.9, 601.9, 2]], "BEB_cross_section_Å²": {"8 eV": 0.00407, "10 eV": 0.404, "12 eV": 1.15, "15 eV": 2.5, "20 eV": 5.95, "30 eV": 10.7, "50 eV": 14.8, "70 eV": 15.7, "100 eV": 15.3, "200 eV": 12.3, "500 eV": 7.36, "1000 eV": 4.51}, "its_peak": {"eV": 75, "Å²": 15.7}, "BEB_rate_coefficient_for_Maxwellian_electrons_m³_per_s": {"kT = 2 eV": {"value": 6.2e-16, "with_the_methods'_highest_and_lowest_ionisation_energies": [5.9e-16, 6.7e-16]}, "kT = 3 eV": {"value": 4e-15, "with_the_methods'_highest_and_lowest_ionisation_energies": [3.9e-15, 4.2e-15]}, "kT = 5 eV": {"value": 2.3e-14, "with_the_methods'_highest_and_lowest_ionisation_energies": [2.2e-14, 2.3e-14]}, "kT = 10 eV": {"value": 1.1e-13, "with_the_methods'_highest_and_lowest_ionisation_energies": [1.1e-13, 1.1e-13]}}, "on_G₀W₀'s_levels": {"G₀W₀_levels_[binding_eV,kinetic_eV,electrons,make-up]": [[8.2, 40.7, 2, "78% N 2p"], [9.5, 32.7, 2, "78% C 2p"], [10.3, 41.7, 2, "35% N 2p, 34% C 2p"], [12.8, 29.1, 2, "49% C 2p, 29% H 1s"], [13.7, 26.5, 8, "58% C 2p, 37% H 1s"], [14.0, 35.0, 2, "36% C 2p, 35% N 2p"], [14.3, 26.9, 2, "54% C 2p, 30% H 1s"], [15.5, 32.1, 2, "37% N 2p, 32% C 2p"], [20.7, 45.4, 2, "34% H 1s, 27% C 2s"], [21.6, 47.3, 4, "42% C 2s, 34% H 1s"], [23.7, 120.6, 4, "99% In 4d"], [23.8, 106.1, 6, "84% In 4d"], [26.2, 51.1, 2, "47% N 2s"], [84.4, 89.8, 6, "100% In 4p", "DFT's"], [127.5, 60.5, 2, "99% In 4s", "DFT's"], [279.2, 435.6, 6, "99% C 1s", "DFT's"], [390.9, 601.4, 2, "100% N 1s", "DFT's"]], "BEB_cross_section_Å²": {"10 eV": 0.391, "12 eV": 1.23, "15 eV": 2.99, "20 eV": 6.79, "30 eV": 12.1, "50 eV": 16.4, "70 eV": 17.3, "100 eV": 16.8, "200 eV": 13.5, "500 eV": 8.02, "1000 eV": 4.91}, "its_peak": {"eV": 73, "Å²": 17.3}, "BEB_rate_coefficient_for_Maxwellian_electrons_m³_per_s": {"kT = 2 eV": 6.5e-16, "kT = 3 eV": 4.4e-15, "kT = 5 eV": 2.6e-14, "kT = 10 eV": 1.2e-13}, "agreement": "Its first level, at 8.23 eV, is 3% above ωB97M-V's vertical ionisation energy. Its peak is 10% above that on Hartree–Fock's levels, and its rate at kT = 3 eV is 11% above theirs."}, "in_ωB97M-V": {"dipole_moment_D": 0.54, "mean_polarisability_Å³": 12.9}, "atoms_in_ωB97X-D3(BJ)_Å": "In 0.000 0.000 0.000; C 0.291 1.189 1.755; H -0.383 0.893 2.571; H 1.330 1.092 2.107; H 0.113 2.251 1.525; C -1.412 -1.535 -0.477; H -2.001 -1.842 0.400; H -0.891 -2.419 -0.877; H -2.108 -1.179 -1.253; C 1.312 -0.253 -2.808; N 1.287 0.391 -1.508; H 2.269 -0.770 -3.016; H 0.520 -1.019 -2.861; H 1.131 0.450 -3.644; H 1.999 1.098 -1.411", "run_times": ["ωB97X-D3(BJ) relaxations of a neutral species, with its vibrations, and its single points in four functionals and with spin–orbit coupling, and its ions at that structure, its Hartree–Fock orbitals and its dipole in small fields, in PySCF (15 atoms): 331 s on 8 vCPUs (AMD EPYC).", "ωB97X-D3(BJ) single points of a neutral and its cation, with the neutral's Hartree–Fock orbitals and G0W0 levels, in PySCF (15 atoms): 62 s on 4 vCPUs (Intel Xeon)."]}